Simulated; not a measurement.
{"material": "Bi₂Te₃ on PbI₂", "family": "stacked monolayers of unlike semiconductors", "design": {"first": "PbI2", "second": "Bi2Te3"}, "what": "The band offsets of one monolayer on another. The barrier for an electron is the second sheet's conduction edge less the first's, and for a hole the first's valence edge less the second's. Where a sheet's two faces are of different elements, the one named last faces the other sheet. A polar sheet's free structure may be given either way up. No sheet's stability was tested. Structures are Cartesian, in Å.", "method": "The programs are VASP 6.6.1 (our patched build r9) and our DFT code, both without spin polarisation. Each free sheet is relaxed in r²SCAN+rVV10 in VASP, within its structure type, after a rough relaxation in PBEsol. Its band edges against the vacuum are from HSE06 in VASP, plus a shift by spin–orbit coupling. Its r²SCAN edges, which are given for comparison, are also VASP's, without the coupling. For PbI₂, the spin–orbit shift is the difference between HSE06's bands with and without the coupling, in our DFT code. That sheet's bands are then interpolated onto a finer k-mesh, with the help of r²SCAN's bands with the coupling, also from our DFT code. For Bi₂Te₃, the spin–orbit shift is the difference between HSE06's bands with and without the coupling, in our DFT code. That sheet's bands are then interpolated onto a finer k-mesh, with the help of r²SCAN's bands with the coupling, also from our DFT code. A slightly strained common cell gives the spacing, the binding and the dipole that joining makes, which is added to the offsets. The stack is relaxed in r²SCAN+rVV10 in VASP, with no dipole correction, and then in our DFT code, with a dipole correction, to forces of 0.03 eV/Å. Its binding and dipole are from single points in r²SCAN+rVV10 in our DFT code, with a dipole correction and without spin–orbit coupling. The common cell stands for a twisted or incommensurate stack, on which the spacing and binding depend. The sheets' mixing of states and screening of each other are left out, as are excitons, and an alloy is one ordered cell. The check against measurements used only VASP, with spin–orbit shifts from r²SCAN, so the steps in our DFT code are untested against measurement.", "check_against_measurements": {"summary": "No barrier for electrons was scored against a measurement in this family. Five between dichalcogenides of Mo, W or Pt were missed by 0.07 eV on average (Baranowski 2017, Li 2021, Catanzaro 2023, Zhao 2024, Zhang 2025). The one that was found for another sheet, from MoS₂ into BN, is converted from two measurements for holes that disagree (Xing 2020, Huberich 2026), and the calculation is 1.3 eV under their mean. The barrier for holes failed its check, mostly through doubtful measurements that it missed by up to 2.8 eV, as from WSe₂ into SnS₂ (Zribi 2019). It was 0.4 to 0.5 eV too small into BN from three dichalcogenides (Ulstrup 2019, Sushko 2020, Magorrian 2022), and 0.4 too large from MoSe₂ into PbI₂ (Xiao 2020). From WS₂ into GaS it is 0.97 eV, against 0.58 for stoichiometric GaS and 0.92 for a sulphur-poor film (Lu 2021). The least change below is a guess from those misses. No binding energy was checked.", "properties": {"barrier for electrons": {"bar": "unchecked", "least_change_taken_as_resolved": "0.6 eV"}}, "failed": {"barrier for holes": "an error in a change of 1.12 eV, against a bar of 0.35 and 1.07 for predicting no change, mostly through three doubtful measurements among nine"}}, "first": {"name": "PbI2", "formula": "PbI2", "structure_type": "octahedra, like CdI₂", "edges_against_the_facing_vacuum_eV": {"r2SCAN": {"valence": -6.648, "conduction": -3.652}, "HSE06": {"valence": -6.923, "conduction": -3.611}, "HSE06_with_spin_orbit_shift": {"valence": -6.747, "conduction": -4.297}}, "edges_in_this_cell's_zone": ["0.29 Å⁻¹ from Γ", "Γ"], "gap_eV": 2.45, "least_direct_gap_eV": 2.702, "vacuum_rise_from_far_to_facing_side_eV": 0.0, "before_relaxing": {"symbols": ["I", "Pb", "I"], "cell": [[4.4902, 0.0, 0.0], [-2.2451, 3.888627, 0.0], [0.0, 0.0, 17.543427]], "positions": [[0.0, 2.592418, 7.0], [0.0, 0.0, 8.771713], [2.2451, 1.296209, 10.543427]]}, "relaxed": {"symbols": ["I", "Pb", "I"], "cell": [[4.564774, 0.0, 0.0], [-2.282387, 3.95321, 0.0], [0.0, 0.0, 17.767776]], "positions": [[-0.0, 2.635473, 7.0], [-0.0, 0.0, 8.883888], [2.282387, 1.317737, 10.767776]]}}, "second": {"name": "Bi2Te3", "formula": "Bi2Te3", "structure_type": "five planes, like Bi₂Te₃", "edges_against_the_facing_vacuum_eV": {"r2SCAN": {"valence": -5.629, "conduction": -4.309}, "HSE06": {"valence": -5.79, "conduction": -4.307}, "HSE06_with_spin_orbit_shift": {"valence": -5.586, "conduction": -5.146}}, "edges_in_this_cell's_zone": ["0.28 Å⁻¹ from Γ", "Γ"], "gap_eV": 0.439, "least_direct_gap_eV": 0.609, "vacuum_rise_from_far_to_facing_side_eV": -0.0, "before_relaxing": {"symbols": ["Te", "Bi", "Te", "Bi", "Te"], "cell": [[4.5, 0.0, 0.0], [-2.25, 3.897114, 0.0], [0.0, 0.0, 20.0]], "positions": [[0.0, 0.0, 7.0], [0.0, 2.598076, 8.5], [2.25, 1.299038, 10.0], [0.0, 0.0, 11.5], [0.0, 2.598076, 13.0]]}, "relaxed": {"symbols": ["Te", "Bi", "Te", "Bi", "Te"], "cell": [[4.37051, 0.0, 0.0], [-2.185255, 3.784972, 0.0], [0.0, 0.0, 21.554565]], "positions": [[0.0, 0.0, 7.0], [-0.0, 2.523315, 8.7212], [2.185255, 1.261657, 10.777283], [-0.0, 0.0, 12.833365], [0.0, 2.523315, 14.554565]]}}, "alignment": "type I, with both carriers lowest in Bi₂Te₃", "barriers_from_first_into_second_eV": {"electron": -0.786, "hole": -1.224}, "stack": {"principal_strains": [[-0.0017, -0.0017], [0.0017, 0.0017]], "spacing_A": 3.651, "rigid_binding_meV_per_A2": 10.45, "rise_of_second_sheet_by_the_dipole_eV": 0.063, "before_relaxing": {"symbols": ["I", "Pb", "I", "I", "Pb", "I", "I", "Pb", "I", "I", "Pb", "I", "I", "Pb", "I", "I", "Pb", "I", "I", "Pb", "I", "I", "Pb", "I", "I", "Pb", "I", "I", "Pb", "I", "I", "Pb", "I", "I", "Pb", "I", "Te", "Bi", "Te", "Bi", "Te", "Te", "Bi", "Te", "Bi", "Te", "Te", "Bi", "Te", "Bi", "Te", "Te", "Bi", "Te", "Bi", "Te", "Te", "Bi", "Te", "Bi", "Te", "Te", "Bi", "Te", "Bi", "Te", "Te", "Bi", "Te", "Bi", "Te", "Te", "Bi", "Te", "Bi", "Te", "Te", "Bi", "Te", "Bi", "Te", "Te", "Bi", "Te", "Bi", "Te", "Te", "Bi", "Te", "Bi", "Te", "Te", "Bi", "Te", "Bi", "Te", "Te", "Bi", "Te", "Bi", "Te"], "cell": [[15.785492, 0.0, 0.0], [-7.892747, 13.670638, 0.0], [0.0, 0.0, 28.949341]], "positions": [[-1.315459, 11.392198, 7.0], [-3.946374, 11.392198, 8.883888], [-2.630916, 9.113758, 10.767776], [-1.315459, 6.835319, 7.0], [-3.946374, 6.835319, 8.883888], [-2.630915, 4.556879, 10.767776], [2.630914, 9.113758, 7.0], [-1e-06, 9.113758, 8.883888], [1.315457, 6.835319, 10.767776], [6.577287, 11.392198, 7.0], [3.946372, 11.392198, 8.883888], [5.26183, 9.113758, 10.767776], [2.630915, 4.556879, 7.0], [-0.0, 4.556879, 8.883888], [1.315458, 2.27844, 10.767776], [6.577287, 6.835319, 7.0], [3.946372, 6.835319, 8.883888], [5.261831, 4.556879, 10.767776], [-5.261832, 9.113758, 7.0], [7.892745, 9.113758, 8.883888], [9.208203, 6.835319, 10.767776], [2.630915, 0.0, 7.0], [0.0, 0.0, 8.883888], [-6.577289, 11.392198, 10.767776], [6.577288, 2.27844, 7.0], [3.946373, 2.27844, 8.883888], [5.261831, 0.0, 10.767776], [10.523661, 4.556879, 7.0], [7.892746, 4.556879, 8.883888], [9.208204, 2.27844, 10.767776], [10.523661, 0.0, 7.0], [7.892746, 0.0, 8.883888], [1.315457, 11.392198, 10.767776], [-1.315458, 2.27844, 7.0], [11.839119, 2.27844, 8.883888], [13.154577, 0.0, 10.767776], [13.05982, 3.324763, 21.949341], [11.238417, 1.572116, 20.228141], [10.631283, 4.025821, 18.172058], [13.05982, 3.324763, 16.115976], [11.238417, 1.572116, 14.394776], [10.024148, 6.479525, 21.949341], [8.202745, 4.726879, 20.228141], [7.595611, 7.180584, 18.172058], [10.024148, 6.479525, 16.115976], [8.202745, 4.726879, 14.394776], [8.80988, 2.273175, 21.949341], [6.988477, 0.520529, 20.228141], [6.381343, 2.974234, 18.172058], [8.80988, 2.273175, 16.115976], [6.988477, 0.520529, 14.394776], [6.988477, 9.634288, 21.949341], [5.167074, 7.881641, 20.228141], [4.559939, 10.335346, 18.172058], [6.988477, 9.634288, 16.115976], [5.167074, 7.881641, 14.394776], [5.774208, 5.427938, 21.949341], [3.952805, 3.675291, 20.228141], [3.345671, 6.128996, 18.172058], [5.774208, 5.427938, 16.115976], [3.952805, 3.675291, 14.394776], [4.55994, 1.221588, 21.949341], [-5.15421, 13.139579, 20.228141], [2.131403, 1.922646, 18.172058], [4.55994, 1.221588, 16.115976], [-5.15421, 13.139579, 14.394776], [3.952805, 12.78905, 21.949341], [2.131402, 11.036404, 20.228141], [1.524268, 13.490109, 18.172058], [3.952805, 12.78905, 16.115976], [2.131402, 11.036404, 14.394776], [2.738536, 8.5827, 21.949341], [0.917133, 6.830054, 20.228141], [0.309999, 9.283759, 18.172058], [2.738536, 8.5827, 16.115976], [0.917133, 6.830054, 14.394776], [1.524268, 4.37635, 21.949341], [-0.297135, 2.623704, 20.228141], [-0.904269, 5.077409, 18.172058], [1.524268, 4.37635, 16.115976], [-0.297135, 2.623704, 14.394776], [0.31, 0.17, 21.949341], [6.381342, 12.087991, 20.228141], [13.666955, 0.871059, 18.172058], [0.31, 0.17, 16.115976], [6.381342, 12.087991, 14.394776], [-0.297135, 11.737463, 21.949341], [-2.118538, 9.984816, 20.228141], [-2.725672, 12.438521, 18.172058], [-0.297135, 11.737463, 16.115976], [-2.118538, 9.984816, 14.394776], [-1.511404, 7.531113, 21.949341], [12.452685, 5.778466, 20.228141], [-3.939941, 8.232171, 18.172058], [-1.511404, 7.531113, 16.115976], [12.452685, 5.778466, 14.394776], [-4.547075, 10.685875, 21.949341], [9.417014, 8.933229, 20.228141], [8.80988, 11.386934, 18.172058], [-4.547075, 10.685875, 16.115976], [9.417014, 8.933229, 14.394776]]}, "relaxed": {"symbols": ["I", "Pb", "I", "I", "Pb", "I", "I", "Pb", "I", "I", "Pb", "I", "I", "Pb", "I", "I", "Pb", "I", "I", "Pb", "I", "I", "Pb", "I", "I", "Pb", "I", "I", "Pb", "I", "I", "Pb", "I", "I", "Pb", "I", "Te", "Bi", "Te", "Bi", "Te", "Te", "Bi", "Te", "Bi", "Te", "Te", "Bi", "Te", "Bi", "Te", "Te", "Bi", "Te", "Bi", "Te", "Te", "Bi", "Te", "Bi", "Te", "Te", "Bi", "Te", "Bi", "Te", "Te", "Bi", "Te", "Bi", "Te", "Te", "Bi", "Te", "Bi", "Te", "Te", "Bi", "Te", "Bi", "Te", "Te", "Bi", "Te", "Bi", "Te", "Te", "Bi", "Te", "Bi", "Te", "Te", "Bi", "Te", "Bi", "Te", "Te", "Bi", "Te", "Bi", "Te"], "cell": [[15.785492, 0.0, 0.0], [-7.892747, 13.670638, 0.0], [0.0, 0.0, 29.065945]], "positions": [[-1.433803, 11.421857, 7.049425], [-3.993349, 11.363951, 9.030519], [-2.622047, 9.005076, 10.785193], [-1.362496, 6.742325, 6.998863], [11.820917, 6.760254, 8.929768], [-2.605006, 4.485749, 10.821047], [2.628212, 9.135361, 6.987482], [-0.049279, 9.085866, 8.80749], [1.315948, 6.844439, 10.691236], [6.592606, 11.395177, 7.148299], [3.89134, 11.399033, 8.928919], [5.190417, 9.140389, 10.809306], [2.646271, 4.514044, 7.039301], [-0.004486, 4.503325, 8.902556], [1.342367, 2.305464, 10.890949], [6.641608, 6.853843, 7.058869], [3.957387, 6.847293, 8.859525], [5.265264, 4.628417, 10.829649], [10.497757, 9.094359, 7.117638], [7.891191, 9.098032, 9.02896], [9.22779, 6.787532, 10.881272], [2.575447, -0.016279, 7.173286], [-0.030816, -0.024454, 9.090897], [9.179048, 11.351405, 10.967574], [6.536338, 2.300723, 7.064899], [3.940638, 2.285668, 8.997347], [5.217579, -0.015862, 10.891956], [10.497988, 4.487365, 7.048251], [7.889855, 4.547966, 8.964221], [9.145002, 2.251852, 10.87507], [10.446547, 0.002649, 7.05523], [7.817945, 0.004128, 8.944419], [1.202083, 11.343133, 10.750306], [-1.348285, 2.171664, 7.113224], [11.786742, 2.232069, 8.980029], [13.059055, -0.024983, 10.904314], [13.082115, 3.348132, 22.019447], [11.259024, 1.593425, 20.303396], [10.637928, 4.049865, 18.261002], [13.061119, 3.34888, 16.202007], [11.262619, 1.585461, 14.473822], [10.025175, 6.496133, 22.018514], [8.21385, 4.73439, 20.301475], [7.596231, 7.182794, 18.255989], [10.025584, 6.498904, 16.192802], [8.20892, 4.731722, 14.468927], [8.830896, 2.28311, 22.018386], [7.012646, 0.528765, 20.304378], [6.402616, 2.966123, 18.258296], [8.834835, 2.287216, 16.188558], [7.0297, 0.532165, 14.482994], [6.993337, 9.651986, 22.019092], [5.18056, 7.888363, 20.310895], [4.587555, 10.350446, 18.257455], [7.008892, 9.635129, 16.196502], [5.173164, 7.854892, 14.5113], [5.783065, 5.431418, 22.019809], [3.971897, 3.674695, 20.30748], [3.358751, 6.11895, 18.266742], [5.78334, 5.414082, 16.205531], [3.937794, 3.674405, 14.491298], [4.581303, 1.216309, 22.018257], [-5.13706, 13.146975, 20.305099], [2.149045, 1.918351, 18.245947], [4.576681, 1.225753, 16.190092], [-5.135447, 13.163497, 14.460666], [3.978449, 12.812607, 22.020047], [2.154352, 11.053611, 20.314368], [1.564237, 13.512409, 18.260783], [3.990019, 12.801601, 16.200977], [2.176939, 11.02871, 14.521952], [2.753542, 8.595925, 22.024082], [0.931125, 6.839793, 20.319066], [0.329452, 9.301692, 18.271821], [2.760963, 8.582982, 16.244458], [0.915492, 6.846735, 14.542493], [1.545458, 4.382077, 22.02183], [-0.280356, 2.637615, 20.30808], [-0.900821, 5.095626, 18.264006], [1.521528, 4.377085, 16.222688], [-0.316512, 2.648177, 14.48827], [0.331689, 0.184134, 22.01823], [6.399076, 12.105492, 20.306254], [13.692361, 0.896089, 18.247381], [0.322692, 0.178993, 16.182012], [6.405158, 12.075068, 14.469239], [-0.277043, 11.743804, 22.021707], [-2.106933, 9.997681, 20.313355], [-2.704963, 12.447762, 18.25146], [-0.259963, 11.760628, 16.224364], [-2.076069, 10.025764, 14.515756], [-1.501246, 7.545205, 22.023386], [-3.327219, 5.796003, 20.307944], [-3.947499, 8.256588, 18.256501], [-1.506969, 7.560415, 16.23714], [-3.327733, 5.825549, 14.498854], [-4.541926, 10.693154, 22.019053], [9.421137, 8.944127, 20.304709], [8.820247, 11.400982, 18.238294], [-4.533028, 10.712292, 16.193246], [9.438948, 8.948665, 14.471611]]}}, "run_times": ["HSE06 bands of a free sheet in our DFT code, on 12×12 k-points, 2 runs (3 to 5 atoms): 51 to 80 s each on 16 vCPUs (AMD EPYC, Intel Xeon).", "HSE06 bands of a free sheet with spin–orbit coupling in our DFT code, on 12×12 k-points, 2 runs (3 to 5 atoms): 552 to 3,155 s each on 16 vCPUs (Intel Xeon).", "r²SCAN bands of a free sheet with spin–orbit coupling in our DFT code, on 24×24 k-points, 2 runs (3 to 5 atoms): 36 to 75 s each on 16 vCPUs (Intel Xeon).", "relaxation in r²SCAN+rVV10, in our DFT code (101 atoms): 253 s on 16 vCPUs (Intel Xeon).", "single point in r²SCAN+rVV10, in our DFT code, 3 runs (36 to 101 atoms): 24 to 68 s each on 16 vCPUs (AMD EPYC)."]}